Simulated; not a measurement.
{"formula": "Sr3O2(AsO4)", "space_group": "Cmc2_1", "property": "surface energy and band edges", "of": {"face": "(0 1 0)", "terminations": ["2 O, with O at 0.60 Å, As at 0.75 Å and 2 Sr at 1.79 Å beneath it as cut", "2 O, with O at 0.62 Å, As at 0.75 Å and 3 Sr at 1.84 Å beneath it as cut"]}, "method": {"name": "r²SCAN on a slab, with HSE06 for the band edges that are marked so", "program": "dft", "known_error": "Magnets with a gap are untested, and on ten faces of other crystals ionisation energies were on average 0.8 eV too low in r²SCAN and 0.4 eV off in HSE06, and up to 1.7 and 1.1 too low."}, "notes": ["The slab was started in the crystal's magnetic order, and no other was tried at the face.", "The moments are sizes, for each element's outermost atoms, however deep those lie. Each is within a sphere whose radius is about 0.4 of its atom's shortest bond, so a change in that bond at the face changes the value by that alone.", "The cut isn't flat, but goes round some atoms.", "The cut breaks 18.6 Sr–O (2.54 to 2.84 Å) bonds per nm², for the two new faces together.", "The slab's two sides differ, so its energy and stress are their means, and any pair of numbers is in the order of the terminations.", "The slab's atoms weren't shaken in DFT, so any distortion that orders the orbitals at the face may have been missed. In our tests with a U on six faces whose ions have a choice of orbitals, shaking lowered two surface energies, by 12 and 23%.", "The slab is bare and stoichiometric. A learned potential (PET-OMat) chose its cut and starting positions, from which r²SCAN relaxed it, with its middle held. A reconstruction may have been missed.", "The remaining notes are on the crystal's structure and ground state.", "Where the moments lie on non-metals, the gap in r²SCAN can be far narrower than a hybrid functional's.", "r²SCAN can choose the wrong magnetic order, or give one to a crystal that really has none."], "caution": "Some of these results are doubtful; see the notes after them.", "values": {"mean_surface_energy_J_per_m2": 0.83, "ionisation_energy_eV": [5.9, 6.55], "electron_affinity_eV": [4.48, 5.14], "ionisation_energy_hse06_eV": [6.29, 6.95], "electron_affinity_hse06_eV": [3.94, 4.6], "mean_tensile_surface_stress_averaged_over_directions_N_per_m": -0.5, "outer_atoms_move_out_from_slab_middle_A": [{"O": {"least": -1.11, "greatest": -0.19}}, {"O": -0.35}], "moment_within_spheres_of_topmost_atoms_μB": [{"O": 0.01}, {"O": 0.0}], "their_moment_within_spheres_in_the_crystal_μB": [{"O": 0.0}, {"O": 0.0}]}, "structure": {"cell": {"a": 9.915, "b": 12.426, "c": 5.418}, "sites": [["Sr", "4a", 0, 0.1035, 0], ["Sr", "8b", 0.1947, 0.3915, 0.0338], ["As", "4a", 0, 0.3057, 0.5755], ["O", "4a", 0, 0.2945, 0.2637], ["O", "4a", 0, 0.4353, 0.6765], ["O", "8b", 0.1375, 0.2453, 0.7011], ["O", "8b", 0.1619, 0.009, 0.2688]], "relaxed_in": "r²SCAN", "starting_structure": "a calculated one from the Alexandria database", "slab": {"atoms": 120, "thickness_A": 18.6, "surface_cell": {"a": 10.84, "b": 11.3, "gamma": 61.3}}}, "ground_state": {"method": "r²SCAN", "program": "dft", "energy_above_hull_meV_per_atom": 83, "magnetic_order": "antiferromagnetic"}, "notes_on_the_results": {"notes": ["Those differ slightly, which adds to the error of any difference between the runs, and can by itself fail a check.", "Relaxing moves O atoms by up to 1.7 Å, so the values are of a face that has rearranged, and may no longer end as it was cut.", "The remaining notes are on the crystal's structure and ground state.", "In its magnetic order, a distortion strains the crystal by up to 0.4% and shifts atoms by up to 0.08 Å, which is averaged out in the structure that is given."]}, "run_times": {"this_property": ["The learned potential PET-OMat, first guess at the structure, which DFT may not use (40 atoms): 16 s on 4 vCPUs (AMD EPYC).", "The learned potential PET-OMat, screening and relaxations of candidate slabs, 7 runs: from 10 s (at most 96 atoms) to 15 min (at most 200 atoms, 6 faces) on 16 vCPUs, summing to 38 min.", "r²SCAN single point, 18 runs (spin-polarised): from 14 s (40 atoms, 16 k-points) to 19 min (120 atoms, 25 k-points, cell with vacuum) on 16 vCPUs, summing to 2.0 h.", "r²SCAN single point, 6 runs (spin-polarised): from 4.2 min (40 atoms, 420 k-points) to 74 min (240 atoms, 20 k-points, cell with vacuum) on 32 vCPUs, summing to 3.5 h.", "r²SCAN relaxation in a fixed cell, 3 runs (4 k-points, spin-polarised, cell with vacuum): from 2.6 min (80 atoms, 5 steps) to 9.4 min (120 atoms, 15 steps) on 16 vCPUs, summing to 20 min.", "r²SCAN relaxation in a fixed cell, 2 runs (9 k-points, spin-polarised, cell with vacuum): 23 min (160 atoms, 7 steps) and 83 min (240 atoms, 13 steps) on 32 vCPUs (Intel Xeon).", "r²SCAN single point with band energies, 2 runs (spin-polarised): 14 s (40 atoms, 12 k-points, bands at 1 k-point) and 20 min (120 atoms, 4 k-points, bands at 14 k-points, cell with vacuum) on 16 vCPUs (Intel Xeon).", "r²SCAN single point with band energies (240 atoms, 20 k-points, bands at 14 k-points, spin-polarised, cell with vacuum): 90 min on 32 vCPUs (Intel Xeon).", "HSE06 single point with band energies (40 atoms, 12 k-points, bands at 6 k-points, spin-polarised): 2.3 min on 32 vCPUs (Intel Xeon).", "HSE06 single point (80 atoms, 4 k-points, spin-polarised, cell with vacuum): 5.3 min on 16 vCPUs (AMD EPYC).", "r²SCAN single point (120 atoms, 6 k-points, spin-polarised, cell with vacuum): 68 min on 16 vCPUs (AMD EPYC).", "Together these used 291 vCPU-hours.", "These runs were for 7 cuts of its faces together."]}}